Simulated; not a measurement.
{"subject": "A step of wet etching: the Si–N bond of Si(NH₂)₃–NHSiH₃, attacked in water by OH⁻, with 3 further water molecules", "context": "The cluster is a free molecule that stands for one site of silicon nitride, with no lattice to hold it. The etchant is met in TMAH, KOH and ammonia baths. Clusters and etchants are crossed systematically, so this needn't be a workable etch, and one step's rate isn't a film's etch rate.", "cluster_smiles": "N[Si:1](N)(N)[NH:2][SiH3]", "etchant_smiles": "[OH-:3]", "numbered_atoms": "1 is the centre, 2 leaves it, and 3 or an atom like it attacks. Protons on N, O, S and halogens are free to move, so the names are of the starting forms.", "total_charge": -1, "method": {"search": "A learned potential (OrbMol-v2), with a correction for the solvent that we fitted to DFT, searched at random for the complexes, intermediates and saddles, with protons passing directly or by way of the other molecules. It kept only paths on which the named etchant breaks the named bond, though a water may bind the centre too, and which leave the cluster's other bonds whole. So an attack by another of the molecules, on another bond or on a capping group may be faster. Most of that search ran on a quicker network that we taught to copy the potential, which then refined the lowest. All structures are closed shells, so no path by way of radicals, or of the solid's own electrons and holes, was searched.", "structures_and_vibrations": "B3LYP-D4 in PySCF, in a C-PCM continuum of water with SMD's radii (but at least 2 Å for metals), then converged the lowest candidates, followed each saddle downhill to both its ends by relaxations in short steps, and gave the vibrations, by differences of its forces. Its basis is def2-SVP on H to F, and def2-TZVP on heavier atoms without the main groups' f functions, with diffuse functions on N, chalcogens and halogens. Every structure, vibration and energy here is from DFT or beyond. ", "energies": "Final energies are single points by PySCF, in the def2-TZVPD basis with density fitting, in SMD's continuum of water at 25 °C, with SMD18's radii for Br and I and at least 2 Å for each metal. Elements past Kr have def2's scalar-relativistic core potentials, and there is no other relativity, no spin–orbit coupling and no counterpoise correction. The second continuum is C-PCM, with 1.2 times the van der Waals radii (1.32 Å for H, and at least 2.4 Å for metals) and no surface tensions. The values in a vacuum are on the same structures. There most ions with two or more negative charges don't bind their last electrons, which only the basis holds in. CCSD(T) is a composite estimate of its basis limit in a vacuum, with ωB97M-V's solvation energy added: Hartree–Fock in quadruple zeta, MP2's correlation extrapolated from triple and quadruple zeta (both by PySCF), and Psi4's DLPNO-CCSD(T) less its local MP2 in triple zeta, with its normal cut-offs, but for a tight one on pairs and looser ones on triples. The bases are jun-cc-pV(n+d)Z for H, B to F and Al to Cl, cc-pwCVnZ for the d block, and aug-cc-pwCVnZ less its highest diffuse shell for the heavier p block, with core potentials from Cu on. The d block's outer cores and the heavier p block's d shells are correlated, and other cores are frozen. On 14 small reactions of ours, the local approximation was 0.014 eV (0.6% of their mean size) from canonical CCSD(T) on average, and at most 0.04 eV (3%), and bound every complex a little too weakly.", "charges_and_bond_orders": "Charges, Wiberg's bond orders (both in intrinsic atomic orbitals) and frontier levels are ωB97M-V's in SMD. Atoms are numbered by their lines in that point's own structure, and angles are in degrees.", "free_energies": "A free energy adds to each method's energy the zero-point and thermal terms of a rigid rotor and harmonic oscillator, with Grimme's free-rotor entropy for soft modes, at 1 mol/L. Each state is the lowest arrangement that was found for it, with no symmetry number or entropy of conformers, so values are for one bond. Changes of conformer and of hydrogen bonds, the moves of protons away from an intermediate's centre or within the reactants' and products' complexes, and a metal's uptake of water are all taken to be fast.", "barriers_and_rates": "The barrier is the largest rise in free energy along the path, from the separate reactants, their complex, or any intermediate that is reached before that rise's top. B3LYP-D4, with estimated thermal terms, judges which minima off the path are so reached. But where such a minimum seemed deep enough to raise the barrier, and its way in lay within about 30 kJ/mol of that top, ωB97M-V at 25 °C settles it for all methods. Every method's barrier is along the path that is lowest by ωB97M-V, which needn't be its own lowest. Rates are Eyring's, with no tunnelling or recrossing. The continuum is that of pure water at 25 °C at every temperature, which is a rough stand-in for a hot or concentrated bath, and its own entropy is counted in the energy. Bringing molecules together costs a gas's entropy here, so a barrier from the separate reactants probably grows too fast with temperature, by roughly 15 kJ/mol in 100 K, and these rates give no reliable activation energy."}, "known_errors": "These calculations missed their check against measurements, in every method. On 31 measured rates of molecules in water, ωB97M-V's barriers are 13 kJ/mol (17%) off on average, which is over a hundredfold in rate. It orders 49 of 53 clearly different pairs of molecules' rates rightly, but its differences are about as far off as the measured ones are large. Against 19 etch rates of Si, Ge and their compounds, each taken as one site's barrier, it's 27 kJ/mol (30%) off, and orders only 16 of 21 clear pairs rightly, so it doesn't predict selectivities. Its 22 activation energies are 30 kJ/mol (51%) too low on average. No molecule tested an oxidation, fluoride's attack on Si, or any bond of Si or Ge but Si–O, and nothing tested HfO₂, ZrO₂, a low-k film or any III–V compound but AlN. For Si–N bonds, ωB97M-V's barriers are 38 kJ/mol (40%) too low on average against six etch rates of silicon nitride, and they wrongly make it faster than silica in dilute HF. Water's own path also runs in such a bath, so a barrier above water's doesn't mean that this etchant slows the step. In our own tests, three new searches in place of the one, with an earlier and less thorough way of following them up, moved 102 barriers by 4 kJ/mol (6%) on average, 13 of them by over 10, and by at most 26. Converging and vibrating the structures again in a triple-zeta basis on every atom moved 21 smaller cases' barriers by 1.2 kJ/mol (1.4%) on average, and by at most 4. The forces leave out the grid's response. Adding it, on a finer grid, moved 34 structures' free energies by 0.3 kJ/mol on average (0.4% of a typical barrier), and by at most 3.", "separate_reactants": {"about": "The zero of every level is the cluster alone at 1 mol/L, and the etchant together with its waters at 1 mol/L, each in the continuum.", "cluster": {"centre": "Si2", "centre's_charge": 1.74, "centre's_neighbours": [{"atoms": "Si2–N5", "group": "NH(Si), which leaves", "length_ang": 1.733, "bond_order": 0.74, "charge": -1.2, "hydrogen_bonds_accepted": 0}, {"atoms": "Si2–N1", "group": "NH₂", "length_ang": 1.723, "bond_order": 0.79, "charge": -1.05, "hydrogen_bonds_accepted": 0, "angle_from_the_leaving_atom": 103}, {"atoms": "Si2–N3", "group": "NH₂", "length_ang": 1.719, "bond_order": 0.81, "charge": -1.06, "hydrogen_bonds_accepted": 0, "angle_from_the_leaving_atom": 121}, {"atoms": "Si2–N4", "group": "NH₂", "length_ang": 1.72, "bond_order": 0.81, "charge": -1.05, "hydrogen_bonds_accepted": 0, "angle_from_the_leaving_atom": 104}], "highest_filled_eV": -9.282, "lowest_empty_eV": 0.824}, "etchant_with_its_waters": {"molecules": "OH⁻ + 3 H₂O", "highest_filled_eV": -9.85}}, "mechanism": "associative: the centre takes a new group, and the bond breaks afterwards", "lowest_path_found": [{"point": "the reactants' complex", "molecules": "Si₂H₁₀N₄ + OH⁻ + 3 H₂O", "free_energy_at_25_C_kJ_per_mol": {"ωB97M-V": 27.9, "PBE0-D3(BJ)": 23.7, "r²SCAN-D4": 21.7, "LC-ωPBE-D3(BJ)": 30.1, "CCSD(T)": 30.9, "ωB97M-V in C-PCM": 33.6}, "energy_without_thermal_terms_by_ωB97M-V_kJ_per_mol": -40.0, "centre": "Si2", "centre's_charge": 1.74, "centre's_neighbours": [{"atoms": "Si2–N5", "group": "NH(Si), which leaves", "length_ang": 1.719, "bond_order": 0.77, "charge": -1.2, "hydrogen_bonds_accepted": 0}, {"atoms": "Si2–N1", "group": "NH₂", "length_ang": 1.718, "bond_order": 0.82, "charge": -1.04, "hydrogen_bonds_accepted": 0, "angle_from_the_leaving_atom": 104}, {"atoms": "Si2–N3", "group": "NH₂", "length_ang": 1.731, "bond_order": 0.77, "charge": -1.03, "hydrogen_bonds_accepted": 1, "angle_from_the_leaving_atom": 117}, {"atoms": "Si2–N4", "group": "NH₂", "length_ang": 1.734, "bond_order": 0.77, "charge": -1.02, "hydrogen_bonds_accepted": 1, "angle_from_the_leaving_atom": 105}]}, {"point": "saddle 1", "what": "Between the two ends of its descents, Si2–O10 forms.", "unstable_mode_per_cm": "152i", "that_mode_mostly_changes": ["Si2–O10"], "free_energy_at_25_C_kJ_per_mol": {"ωB97M-V": 63.3, "PBE0-D3(BJ)": 67.1, "r²SCAN-D4": 60.3, "LC-ωPBE-D3(BJ)": 69.7, "CCSD(T)": 67.8, "ωB97M-V in C-PCM": 64.6}, "energy_without_thermal_terms_by_ωB97M-V_kJ_per_mol": -4.8, "centre": "Si2", "centre's_charge": 1.71, "centre's_neighbours": [{"atoms": "Si2–N5", "group": "NH(Si), which leaves", "length_ang": 1.738, "bond_order": 0.73, "charge": -1.18, "hydrogen_bonds_accepted": 0}, {"atoms": "Si2–N1", "group": "NH₂", "length_ang": 1.762, "bond_order": 0.73, "charge": -1.05, "hydrogen_bonds_accepted": 0, "angle_from_the_leaving_atom": 98}, {"atoms": "Si2–N3", "group": "NH₂", "length_ang": 1.759, "bond_order": 0.72, "charge": -0.99, "hydrogen_bonds_accepted": 1, "angle_from_the_leaving_atom": 113}, {"atoms": "Si2–N4", "group": "NH₂", "length_ang": 1.732, "bond_order": 0.8, "charge": -1.04, "hydrogen_bonds_accepted": 0, "angle_from_the_leaving_atom": 122}, {"atoms": "Si2–O10", "group": "OH", "length_ang": 2.472, "bond_order": 0.17, "charge": -0.93, "hydrogen_bonds_accepted": 2, "angle_from_the_leaving_atom": 80}]}, {"point": "intermediate 1", "what": "an adduct", "molecules": "Si₂H₁₁N₄O⁻ + 3 H₂O", "free_energy_at_25_C_kJ_per_mol": {"ωB97M-V": 42.1, "PBE0-D3(BJ)": 40.4, "r²SCAN-D4": 34.0, "LC-ωPBE-D3(BJ)": 47.7, "CCSD(T)": 41.3, "ωB97M-V in C-PCM": 45.7}, "energy_without_thermal_terms_by_ωB97M-V_kJ_per_mol": -45.9, "centre": "Si2", "centre's_charge": 1.7, "centre's_neighbours": [{"atoms": "Si2–N5", "group": "NH(Si), which leaves", "length_ang": 1.773, "bond_order": 0.7, "charge": -1.18, "hydrogen_bonds_accepted": 0}, {"atoms": "Si2–N1", "group": "NH₂", "length_ang": 1.788, "bond_order": 0.68, "charge": -0.98, "hydrogen_bonds_accepted": 1, "angle_from_the_leaving_atom": 119}, {"atoms": "Si2–N3", "group": "NH₂", "length_ang": 1.87, "bond_order": 0.58, "charge": -0.99, "hydrogen_bonds_accepted": 1, "angle_from_the_leaving_atom": 95}, {"atoms": "Si2–N4", "group": "NH₂", "length_ang": 1.785, "bond_order": 0.7, "charge": -0.99, "hydrogen_bonds_accepted": 1, "angle_from_the_leaving_atom": 120}, {"atoms": "Si2–O7", "group": "OH", "length_ang": 1.822, "bond_order": 0.5, "charge": -0.96, "hydrogen_bonds_accepted": 0, "angle_from_the_leaving_atom": 90}]}, {"point": "saddle 2", "what": "Between the two ends of its descents, H24 moves from O9 to N5.", "unstable_mode_per_cm": "1004i", "that_mode_mostly_changes": ["O9–H24", "N5–H24"], "free_energy_at_25_C_kJ_per_mol": {"ωB97M-V": 66.9, "PBE0-D3(BJ)": 61.8, "r²SCAN-D4": 53.1, "LC-ωPBE-D3(BJ)": 68.6, "CCSD(T)": 69.2, "ωB97M-V in C-PCM": 75.4}, "energy_without_thermal_terms_by_ωB97M-V_kJ_per_mol": -11.0, "centre": "Si2", "centre's_charge": 1.7, "centre's_neighbours": [{"atoms": "Si2–N5", "group": "NH₂(Si), which leaves", "length_ang": 2.021, "bond_order": 0.43, "charge": -1.04, "hydrogen_bonds_accepted": 0}, {"atoms": "Si2–N1", "group": "NH₂", "length_ang": 1.746, "bond_order": 0.77, "charge": -1.04, "hydrogen_bonds_accepted": 0, "angle_from_the_leaving_atom": 90}, {"atoms": "Si2–N3", "group": "NH₂", "length_ang": 1.775, "bond_order": 0.71, "charge": -1.01, "hydrogen_bonds_accepted": 1, "angle_from_the_leaving_atom": 88}, {"atoms": "Si2–N4", "group": "NH₂", "length_ang": 1.773, "bond_order": 0.71, "charge": -1.0, "hydrogen_bonds_accepted": 1, "angle_from_the_leaving_atom": 88}, {"atoms": "Si2–O7", "group": "OH", "length_ang": 1.777, "bond_order": 0.56, "charge": -0.97, "hydrogen_bonds_accepted": 0, "angle_from_the_leaving_atom": 179}], "other_changing_bonds": [{"atoms": "N5–H24", "length_ang": 1.245, "bond_order": 0.49}, {"atoms": "O9–H24", "length_ang": 1.289, "bond_order": 0.37}]}, {"point": "intermediate 2", "what": "an adduct", "molecules": "Si₂H₁₂N₄O + OH⁻ + 2 H₂O", "free_energy_at_25_C_kJ_per_mol": {"ωB97M-V": 63.4, "PBE0-D3(BJ)": 63.8, "r²SCAN-D4": 57.2, "LC-ωPBE-D3(BJ)": 67.4, "CCSD(T)": 67.0, "ωB97M-V in C-PCM": 77.7}, "energy_without_thermal_terms_by_ωB97M-V_kJ_per_mol": -19.7, "centre": "Si2", "centre's_charge": 1.72, "centre's_neighbours": [{"atoms": "Si2–N5", "group": "NH₂(Si), which leaves", "length_ang": 2.163, "bond_order": 0.33, "charge": -0.97, "hydrogen_bonds_accepted": 0}, {"atoms": "Si2–N1", "group": "NH₂", "length_ang": 1.738, "bond_order": 0.78, "charge": -1.04, "hydrogen_bonds_accepted": 0, "angle_from_the_leaving_atom": 86}, {"atoms": "Si2–N3", "group": "NH₂", "length_ang": 1.762, "bond_order": 0.73, "charge": -1.01, "hydrogen_bonds_accepted": 1, "angle_from_the_leaving_atom": 85}, {"atoms": "Si2–N4", "group": "NH₂", "length_ang": 1.762, "bond_order": 0.73, "charge": -1.0, "hydrogen_bonds_accepted": 1, "angle_from_the_leaving_atom": 86}, {"atoms": "Si2–O7", "group": "OH", "length_ang": 1.743, "bond_order": 0.6, "charge": -0.96, "hydrogen_bonds_accepted": 0, "angle_from_the_leaving_atom": 179}]}, {"point": "saddle 3", "what": "Between the two ends of its descents, Si2–N5 breaks.", "unstable_mode_per_cm": "124i", "that_mode_mostly_changes": ["Si2–N5"], "free_energy_at_25_C_kJ_per_mol": {"ωB97M-V": 60.6, "PBE0-D3(BJ)": 67.7, "r²SCAN-D4": 61.2, "LC-ωPBE-D3(BJ)": 68.3, "CCSD(T)": 65.4, "ωB97M-V in C-PCM": 72.2}, "energy_without_thermal_terms_by_ωB97M-V_kJ_per_mol": -7.5, "note": "By ωB97M-V, with the thermal terms, it lies under a neighbouring minimum, and so is no barrier from that side.", "centre": "Si2", "centre's_charge": 1.75, "centre's_neighbours": [{"atoms": "Si2–N5", "group": "NH₂(Si), which leaves", "length_ang": 2.487, "bond_order": 0.19, "charge": -1.0, "hydrogen_bonds_accepted": 0}, {"atoms": "Si2–N1", "group": "NH₂", "length_ang": 1.725, "bond_order": 0.81, "charge": -1.05, "hydrogen_bonds_accepted": 0, "angle_from_the_leaving_atom": 80}, {"atoms": "Si2–N3", "group": "NH₂", "length_ang": 1.73, "bond_order": 0.79, "charge": -1.04, "hydrogen_bonds_accepted": 0, "angle_from_the_leaving_atom": 83}, {"atoms": "Si2–N4", "group": "NH₂", "length_ang": 1.754, "bond_order": 0.72, "charge": -1.02, "hydrogen_bonds_accepted": 1, "angle_from_the_leaving_atom": 82}, {"atoms": "Si2–O7", "group": "OH", "length_ang": 1.718, "bond_order": 0.63, "charge": -0.89, "hydrogen_bonds_accepted": 1, "angle_from_the_leaving_atom": 178}]}, {"point": "the products' complex", "molecules": "SiH₆N₃O⁻ + SiH₅N + 3 H₂O", "free_energy_at_25_C_kJ_per_mol": {"ωB97M-V": -10.8, "PBE0-D3(BJ)": -13.7, "r²SCAN-D4": -19.5, "LC-ωPBE-D3(BJ)": -5.0, "CCSD(T)": -10.7, "ωB97M-V in C-PCM": -4.6}, "energy_without_thermal_terms_by_ωB97M-V_kJ_per_mol": -86.5, "centre": "Si2", "centre's_charge": 1.74, "centre's_neighbours": [{"atoms": "Si2–N5", "group": "NH₂(Si), which leaves", "length_ang": 3.739, "bond_order": 0, "charge": -1.03, "hydrogen_bonds_accepted": 1}, {"atoms": "Si2–N1", "group": "NH₂", "length_ang": 1.756, "bond_order": 0.71, "charge": -1.02, "hydrogen_bonds_accepted": 1}, {"atoms": "Si2–N3", "group": "NH₂", "length_ang": 1.734, "bond_order": 0.77, "charge": -1.07, "hydrogen_bonds_accepted": 0}, {"atoms": "Si2–N4", "group": "NH₂", "length_ang": 1.757, "bond_order": 0.71, "charge": -1.02, "hydrogen_bonds_accepted": 1}, {"atoms": "Si2–O7", "group": "O", "length_ang": 1.598, "bond_order": 0.96, "charge": -1.12, "hydrogen_bonds_accepted": 2}]}], "barrier": {"at_25_C_kJ_per_mol": {"ωB97M-V": 66.9, "PBE0-D3(BJ)": 67.7, "r²SCAN-D4": 61.2, "LC-ωPBE-D3(BJ)": 69.7, "CCSD(T)": 69.2, "ωB97M-V in C-PCM": 77.7}, "range_over_the_methods_kJ_per_mol": 16.5, "that_range_as_percent_of_ωB97M-V's_barrier": 25, "by_ωB97M-V_it_runs": "from the separate reactants to saddle 2", "its_parts_by_ωB97M-V_kJ_per_mol": {"energy_in_a_vacuum": -38.2, "the_continuum": 27.2, "zero_point_energy": 14.7, "thermal_enthalpy": -8.2, "minus_T_times_entropy": 71.4}, "the_same_rise_by_the_structures'_B3LYP-D4_kJ_per_mol": 80.0}, "rates": [{"celsius": 25, "barrier_by_ωB97M-V_kJ_per_mol": 66.9, "log10_of_the_rate_per_second_with_1_mol_per_L_of_etchant": {"ωB97M-V": 1.1, "PBE0-D3(BJ)": 0.9, "r²SCAN-D4": 2.1, "LC-ωPBE-D3(BJ)": 0.6, "CCSD(T)": 0.7, "ωB97M-V in C-PCM": -0.8}, "log10_of_the_dilute_rate_constant_from_the_separate_reactants_by_ωB97M-V_L_per_mol_s": 1.1}, {"celsius": 80, "barrier_by_ωB97M-V_kJ_per_mol": 79.5, "log10_of_the_rate_per_second_with_1_mol_per_L_of_etchant": {"ωB97M-V": 1.1, "PBE0-D3(BJ)": 1.3, "r²SCAN-D4": 2.3, "LC-ωPBE-D3(BJ)": 0.9, "CCSD(T)": 0.8, "ωB97M-V in C-PCM": -0.4}}], "another_path": {"mechanism": "associative: the centre takes a new group, and the bond breaks afterwards", "points": ["the reactants' complex", "saddle 1", "intermediate 1", {"point": "saddle 4", "what": "Between the two ends of its descents, H27 moves from O10 to N3.", "unstable_mode_per_cm": "987i", "that_mode_mostly_changes": ["N3–H27", "O10–H27"], "free_energy_at_25_C_kJ_per_mol": {"ωB97M-V": 42.5, "PBE0-D3(BJ)": 37.1, "r²SCAN-D4": 28.4, "LC-ωPBE-D3(BJ)": 44.8, "CCSD(T)": 43.5, "ωB97M-V in C-PCM": 45.8}, "energy_without_thermal_terms_by_ωB97M-V_kJ_per_mol": -35.5, "centre": "Si2", "centre's_charge": 1.71, "centre's_neighbours": [{"atoms": "Si2–N5", "group": "NH(Si), which leaves", "length_ang": 1.764, "bond_order": 0.71, "charge": -1.18, "hydrogen_bonds_accepted": 0}, {"atoms": "Si2–N1", "group": "NH₂", "length_ang": 1.779, "bond_order": 0.71, "charge": -1.0, "hydrogen_bonds_accepted": 1, "angle_from_the_leaving_atom": 120}, {"atoms": "Si2–N3", "group": "NH₂", "length_ang": 1.924, "bond_order": 0.52, "charge": -0.9, "hydrogen_bonds_accepted": 1, "angle_from_the_leaving_atom": 93}, {"atoms": "Si2–N4", "group": "NH₂", "length_ang": 1.78, "bond_order": 0.7, "charge": -1.0, "hydrogen_bonds_accepted": 1, "angle_from_the_leaving_atom": 121}, {"atoms": "Si2–O7", "group": "OH", "length_ang": 1.792, "bond_order": 0.53, "charge": -0.95, "hydrogen_bonds_accepted": 0, "angle_from_the_leaving_atom": 88}], "other_changing_bonds": [{"atoms": "N3–H27", "length_ang": 1.338, "bond_order": 0.41}, {"atoms": "O10–H27", "length_ang": 1.19, "bond_order": 0.46}]}, {"point": "intermediate 3", "what": "an adduct", "molecules": "Si₂H₁₂N₄O + OH⁻ + 2 H₂O", "free_energy_at_25_C_kJ_per_mol": {"ωB97M-V": 16.2, "PBE0-D3(BJ)": 20.2, "r²SCAN-D4": 11.2, "LC-ωPBE-D3(BJ)": 21.3, "CCSD(T)": 18.9, "ωB97M-V in C-PCM": 22.2}, "energy_without_thermal_terms_by_ωB97M-V_kJ_per_mol": -60.6, "centre": "Si2", "centre's_charge": 1.72, "centre's_neighbours": [{"atoms": "Si2–N5", "group": "NH(Si), which leaves", "length_ang": 1.752, "bond_order": 0.72, "charge": -1.18, "hydrogen_bonds_accepted": 0}, {"atoms": "Si2–N1", "group": "NH₂", "length_ang": 1.739, "bond_order": 0.78, "charge": -1.05, "hydrogen_bonds_accepted": 0, "angle_from_the_leaving_atom": 120}, {"atoms": "Si2–N3", "group": "NH₃", "length_ang": 2.185, "bond_order": 0.31, "charge": -0.78, "hydrogen_bonds_accepted": 0, "angle_from_the_leaving_atom": 85}, {"atoms": "Si2–N4", "group": "NH₂", "length_ang": 1.766, "bond_order": 0.71, "charge": -1.02, "hydrogen_bonds_accepted": 1, "angle_from_the_leaving_atom": 119}, {"atoms": "Si2–O7", "group": "OH", "length_ang": 1.71, "bond_order": 0.63, "charge": -0.98, "hydrogen_bonds_accepted": 0, "angle_from_the_leaving_atom": 93}], "imaginary_modes_counted_as_real_per_cm": ["9i"]}, {"point": "saddle 5", "what": "Between the two ends of its descents, H26 moves from O8 to N5.", "unstable_mode_per_cm": "695i", "that_mode_mostly_changes": ["O8–H26", "N5–H26"], "free_energy_at_25_C_kJ_per_mol": {"ωB97M-V": 62.6, "PBE0-D3(BJ)": 59.4, "r²SCAN-D4": 47.5, "LC-ωPBE-D3(BJ)": 62.6, "CCSD(T)": 67.7, "ωB97M-V in C-PCM": 75.7}, "energy_without_thermal_terms_by_ωB97M-V_kJ_per_mol": -7.3, "note": "By ωB97M-V, with the thermal terms, it lies under a neighbouring minimum, and so is no barrier from that side.", "centre": "Si2", "centre's_charge": 1.71, "centre's_neighbours": [{"atoms": "Si2–N5", "group": "NH₂(Si), which leaves", "length_ang": 1.926, "bond_order": 0.5, "charge": -1.03, "hydrogen_bonds_accepted": 0}, {"atoms": "Si2–N1", "group": "NH₃", "length_ang": 2.049, "bond_order": 0.38, "charge": -0.76, "hydrogen_bonds_accepted": 0, "angle_from_the_leaving_atom": 178}, {"atoms": "Si2–N3", "group": "NH₂", "length_ang": 1.732, "bond_order": 0.79, "charge": -1.05, "hydrogen_bonds_accepted": 0, "angle_from_the_leaving_atom": 91}, {"atoms": "Si2–N4", "group": "NH₂", "length_ang": 1.739, "bond_order": 0.77, "charge": -1.05, "hydrogen_bonds_accepted": 0, "angle_from_the_leaving_atom": 93}, {"atoms": "Si2–O7", "group": "OH", "length_ang": 1.665, "bond_order": 0.73, "charge": -0.99, "hydrogen_bonds_accepted": 0, "angle_from_the_leaving_atom": 94}], "other_changing_bonds": [{"atoms": "N5–H26", "length_ang": 1.201, "bond_order": 0.53}, {"atoms": "O8–H26", "length_ang": 1.343, "bond_order": 0.33}], "other_imaginary_modes_counted_as_real_per_cm": ["9i"]}, {"point": "intermediate 4", "what": "an adduct", "molecules": "Si₂H₁₃N₄O⁺ + 2 OH⁻ + H₂O", "free_energy_at_25_C_kJ_per_mol": {"ωB97M-V": 69.6, "PBE0-D3(BJ)": 68.3, "r²SCAN-D4": 57.8, "LC-ωPBE-D3(BJ)": 68.6, "CCSD(T)": 74.6, "ωB97M-V in C-PCM": 85.5}, "energy_without_thermal_terms_by_ωB97M-V_kJ_per_mol": -7.6, "centre": "Si2", "centre's_charge": 1.71, "centre's_neighbours": [{"atoms": "Si2–N5", "group": "NH₂(Si), which leaves", "length_ang": 1.968, "bond_order": 0.45, "charge": -0.97, "hydrogen_bonds_accepted": 0}, {"atoms": "Si2–N1", "group": "NH₂", "length_ang": 1.73, "bond_order": 0.8, "charge": -1.05, "hydrogen_bonds_accepted": 0, "angle_from_the_leaving_atom": 90}, {"atoms": "Si2–N3", "group": "NH₂", "length_ang": 1.73, "bond_order": 0.8, "charge": -1.04, "hydrogen_bonds_accepted": 0, "angle_from_the_leaving_atom": 91}, {"atoms": "Si2–N4", "group": "NH₃", "length_ang": 2.003, "bond_order": 0.43, "charge": -0.77, "hydrogen_bonds_accepted": 0, "angle_from_the_leaving_atom": 179}, {"atoms": "Si2–O7", "group": "OH", "length_ang": 1.667, "bond_order": 0.7, "charge": -0.95, "hydrogen_bonds_accepted": 1, "angle_from_the_leaving_atom": 89}]}, {"point": "saddle 6", "what": "Between the two ends of its descents, H22 moves from O7 to O9.", "unstable_mode_per_cm": "243i", "that_mode_mostly_changes": ["O9–H22", "O7–H22"], "free_energy_at_25_C_kJ_per_mol": {"ωB97M-V": 67.1, "PBE0-D3(BJ)": 65.1, "r²SCAN-D4": 53.7, "LC-ωPBE-D3(BJ)": 65.8, "CCSD(T)": 72.7, "ωB97M-V in C-PCM": 82.5}, "energy_without_thermal_terms_by_ωB97M-V_kJ_per_mol": -7.1, "note": "By ωB97M-V, with the thermal terms, it lies under a neighbouring minimum, and so is no barrier from that side.", "centre": "Si2", "centre's_charge": 1.71, "centre's_neighbours": [{"atoms": "Si2–N5", "group": "NH₂(Si), which leaves", "length_ang": 1.972, "bond_order": 0.44, "charge": -0.97, "hydrogen_bonds_accepted": 0}, {"atoms": "Si2–N1", "group": "NH₂", "length_ang": 1.732, "bond_order": 0.8, "charge": -1.05, "hydrogen_bonds_accepted": 0, "angle_from_the_leaving_atom": 90}, {"atoms": "Si2–N3", "group": "NH₂", "length_ang": 1.733, "bond_order": 0.79, "charge": -1.04, "hydrogen_bonds_accepted": 0, "angle_from_the_leaving_atom": 91}, {"atoms": "Si2–N4", "group": "NH₃", "length_ang": 2.014, "bond_order": 0.41, "charge": -0.77, "hydrogen_bonds_accepted": 0, "angle_from_the_leaving_atom": 179}, {"atoms": "Si2–O7", "group": "OH", "length_ang": 1.657, "bond_order": 0.72, "charge": -0.97, "hydrogen_bonds_accepted": 1, "angle_from_the_leaving_atom": 90}], "other_changing_bonds": [{"atoms": "O7–H22", "length_ang": 1.109, "bond_order": 0.53}, {"atoms": "O9–H22", "length_ang": 1.35, "bond_order": 0.33}]}, {"point": "intermediate 5", "what": "an adduct", "molecules": "Si₂H₁₂N₄O + OH⁻ + 2 H₂O", "free_energy_at_25_C_kJ_per_mol": {"ωB97M-V": 54.0, "PBE0-D3(BJ)": 55.8, "r²SCAN-D4": 45.1, "LC-ωPBE-D3(BJ)": 55.1, "CCSD(T)": 58.4, "ωB97M-V in C-PCM": 71.9}, "energy_without_thermal_terms_by_ωB97M-V_kJ_per_mol": -25.0, "centre": "Si2", "centre's_charge": 1.69, "centre's_neighbours": [{"atoms": "Si2–N5", "group": "NH₂(Si), which leaves", "length_ang": 1.999, "bond_order": 0.41, "charge": -0.97, "hydrogen_bonds_accepted": 0}, {"atoms": "Si2–N1", "group": "NH₂", "length_ang": 1.745, "bond_order": 0.78, "charge": -1.05, "hydrogen_bonds_accepted": 0, "angle_from_the_leaving_atom": 90}, {"atoms": "Si2–N3", "group": "NH₂", "length_ang": 1.745, "bond_order": 0.77, "charge": -1.05, "hydrogen_bonds_accepted": 0, "angle_from_the_leaving_atom": 90}, {"atoms": "Si2–N4", "group": "NH₃", "length_ang": 2.053, "bond_order": 0.37, "charge": -0.76, "hydrogen_bonds_accepted": 0, "angle_from_the_leaving_atom": 176}, {"atoms": "Si2–O7", "group": "O", "length_ang": 1.618, "bond_order": 0.85, "charge": -1.1, "hydrogen_bonds_accepted": 2, "angle_from_the_leaving_atom": 92}]}, {"point": "saddle 7", "what": "Between the two ends of its descents, Si2–N5 breaks and H21 moves from N1 to O8.", "unstable_mode_per_cm": "121i", "that_mode_mostly_changes": ["Si2–N5"], "free_energy_at_25_C_kJ_per_mol": {"ωB97M-V": 59.6, "PBE0-D3(BJ)": 61.5, "r²SCAN-D4": 52.2, "LC-ωPBE-D3(BJ)": 62.7, "CCSD(T)": 64.5, "ωB97M-V in C-PCM": 79.2}, "energy_without_thermal_terms_by_ωB97M-V_kJ_per_mol": -15.8, "centre": "Si2", "centre's_charge": 1.71, "centre's_neighbours": [{"atoms": "Si2–N5", "group": "NH₂(Si), which leaves", "length_ang": 2.359, "bond_order": 0.22, "charge": -0.96, "hydrogen_bonds_accepted": 0}, {"atoms": "Si2–N1", "group": "NH₃", "length_ang": 1.918, "bond_order": 0.48, "charge": -0.79, "hydrogen_bonds_accepted": 0, "angle_from_the_leaving_atom": 173}, {"atoms": "Si2–N3", "group": "NH₂", "length_ang": 1.74, "bond_order": 0.78, "charge": -1.05, "hydrogen_bonds_accepted": 0, "angle_from_the_leaving_atom": 83}, {"atoms": "Si2–N4", "group": "NH₂", "length_ang": 1.737, "bond_order": 0.79, "charge": -1.05, "hydrogen_bonds_accepted": 0, "angle_from_the_leaving_atom": 84}, {"atoms": "Si2–O7", "group": "O", "length_ang": 1.602, "bond_order": 0.9, "charge": -1.09, "hydrogen_bonds_accepted": 2, "angle_from_the_leaving_atom": 87}], "other_changing_bonds": [{"atoms": "N1–H21", "length_ang": 1.077, "bond_order": 0.71}]}, "the products' complex"], "barrier_at_25_C_kJ_per_mol": {"ωB97M-V": 69.6, "PBE0-D3(BJ)": 68.3, "r²SCAN-D4": 60.3, "LC-ωPBE-D3(BJ)": 69.7, "CCSD(T)": 74.6, "ωB97M-V in C-PCM": 85.5}}, "net_reaction": {"about": "That bond's reaction with the neutral reagent, between separate molecules in the continuum with no explicit water, each at 1 mol/L but for water, which is pure. Against eight measured equilibria, ωB97M-V's net reactions are 28 kJ/mol (109%) too favourable for the four in which HF replaces a borate's OH, and 6 (47%) off on average for the rest.", "smiles": "N[Si](N)(N)N[SiH3] + O >> N[SiH3] + N[Si](N)(N)O", "free_energy_at_25_C_kJ_per_mol": {"ωB97M-V": -40.0, "PBE0-D3(BJ)": -36.6, "r²SCAN-D4": -42.0, "LC-ωPBE-D3(BJ)": -35.9, "CCSD(T)": -38.2, "ωB97M-V in C-PCM": -43.5}, "energy_without_thermal_terms_by_ωB97M-V_kJ_per_mol": -24.2}, "other_saddles_or_held_points": {"about": "These are the structures' own B3LYP-D4 energies, with no thermal terms, above the reactants' complex. None is on the paths above.", "list": [{"between": ["the reactants' complex", "a side reaction's product"], "is_a_saddle": true, "energy_kJ_per_mol": 50.5, "changing_bonds_ang": ["Si–O 2.48", "N–Si 3.10"]}, {"between": ["the products' complex", "intermediate 4"], "is_a_saddle": true, "energy_kJ_per_mol": 65.6, "changing_bonds_ang": ["Si–N 2.14", "O–H 1.17", "O–H 1.26"]}]}, "starts_in_the_search": 8801, "series": ["Si–NHSiH₃, with NH₂ or OH on the centre, in which what changes is the number of OH groups on the centre", "Si–NHSiH₃, with NH₂ or F on the centre, in which what changes is the number of F groups on the centre", "Si–NHSiH₃, with NH₂ or H on the centre, in which what changes is the number of H groups on the centre", "Si–NHSiH₃, with NH₂ or CH₃ on the centre, in which what changes is the number of CH₃ groups on the centre", "Si–NHSiH₃, with NH₂ or SiH₃ on the centre, in which what changes is the number of SiH₃ groups on the centre", "Si–NHSiH₃, with NH₂ or OSiH₃ on the centre, in which what changes is the number of OSiH₃ groups on the centre", "Si(NH₂)–NHSiH₃, with NH₂ or NHSiH₃ on the centre, in which what changes is the number of NHSiH₃ groups on the centre", "Si(NH₂)₃ bound to N, in which what changes is the group that leaves", "Si(NH₂)₃ bound to SiH₃ through a bridge, in which what changes is the bridge", "Si(NH₂)₃–NHSiH₃ with each etchant"], "structures_ang": {"the separate cluster": ["N -0.501 1.489 0.628", "Si 0.413 0.029 0.599", "N 2.025 0.571 0.354", "N 0.536 -1.035 1.945", "N -0.399 -0.903 -0.616", "Si -1.293 -0.331 -1.976", "H -0.137 2.301 1.121", "H -1.515 1.454 0.710", "H 2.795 -0.093 0.399", "H 2.219 1.297 -0.332", "H -0.263 -1.604 2.216", "H 1.068 -0.753 2.766", "H -0.229 -1.908 -0.598", "H -1.598 -1.494 -2.849", "H -0.539 0.672 -2.774", "H -2.581 0.309 -1.592"], "the reactants' complex": ["N 2.216 1.671 1.326", "Si 0.991 0.502 1.034", "N 1.841 -0.935 0.579", "N -0.111 -0.033 2.263", "N -0.010 1.235 -0.156", "Si 0.469 2.280 -1.439", "O 0.737 -1.736 -2.020", "O -2.891 0.355 -0.680", "O -1.472 -2.405 1.238", "O -1.821 -1.888 -1.351", "H 3.058 1.418 1.839", "H 1.969 2.643 1.501", "H 1.614 -1.812 1.044", "H 2.841 -0.885 0.392", "H -0.835 0.623 2.555", "H 0.294 -0.469 3.092", "H -0.978 0.899 -0.229", "H 0.800 3.656 -0.976", "H 1.667 1.780 -2.166", "H -0.660 2.381 -2.399", "H 1.136 -1.437 -1.172", "H -3.051 0.868 -1.485", "H -0.245 -1.817 -1.808", "H -1.615 -2.240 0.256", "H -1.041 -1.584 1.570", "H -2.514 -0.543 -1.003", "H -2.388 -2.526 -1.806"], "saddle 1": ["N 0.300 -0.838 -2.316", "Si 0.478 -0.047 -0.752", "N 0.602 -1.382 0.387", "N 1.937 0.833 -1.066", "N -1.067 0.746 -0.693", "Si -2.136 1.046 -2.002", "O -1.404 0.362 2.808", "O 3.038 0.473 2.289", "O -1.928 -2.026 1.247", "O 0.696 1.109 1.422", "H -0.431 -1.542 -2.405", "H 1.147 -1.201 -2.752", "H 1.057 -2.204 -0.010", "H 1.048 -1.163 1.276", "H 2.088 1.147 -2.023", "H 2.241 1.538 -0.403", "H -1.321 1.158 0.201", "H -2.721 -0.186 -2.601", "H -1.523 1.810 -3.124", "H -3.267 1.860 -1.476", "H -1.686 -0.456 2.352", "H 2.114 0.747 1.934", "H 3.518 0.165 1.507", "H -1.842 -2.825 1.788", "H -0.999 -1.848 0.897", "H 0.652 2.056 1.232", "H -0.592 0.667 2.282"], "intermediate 1": ["N -0.398 0.882 -1.159", "Si 0.422 -0.363 -0.172", "N 1.443 0.965 0.658", "N -0.208 -0.844 1.428", "N 1.814 -1.217 -0.864", "Si 1.761 -2.469 -2.032", "O -0.696 -1.556 -0.977", "O -2.336 0.772 2.202", "O -2.895 1.662 -0.380", "O -0.125 2.676 2.083", "H 0.121 1.751 -1.283", "H -0.684 0.551 -2.079", "H 2.115 0.586 1.329", "H 2.005 1.499 -0.009", "H -0.571 -1.792 1.517", "H 0.402 -0.660 2.223", "H 2.738 -0.848 -0.648", "H 1.093 -2.116 -3.317", "H 3.174 -2.812 -2.381", "H 1.133 -3.737 -1.562", "H -1.595 0.156 1.921", "H -0.732 -2.417 -0.540", "H -2.671 1.117 1.343", "H -1.953 1.390 -0.647", "H -2.896 2.629 -0.425", "H -0.932 2.144 2.231", "H 0.471 2.051 1.540"], "saddle 2": ["N 2.399 0.729 -0.853", "Si 0.949 -0.225 -0.666", "N -0.385 -0.139 -1.834", "N 0.684 -1.224 0.774", "N 0.074 1.309 0.317", "Si 0.934 2.152 1.593", "O 1.726 -1.583 -1.510", "O -2.832 -0.999 -0.734", "O -2.119 0.539 1.324", "O -1.347 -3.116 0.363", "H 3.118 0.385 -1.485", "H 2.368 1.744 -0.873", "H -0.172 -0.571 -2.731", "H -0.793 0.777 -2.015", "H 0.410 -0.777 1.646", "H 1.445 -1.872 0.974", "H -0.216 2.003 -0.380", "H 1.965 3.076 1.057", "H -0.020 2.966 2.394", "H 1.575 1.169 2.496", "H 1.202 -2.395 -1.473", "H -1.991 -0.796 -1.228", "H -2.703 -0.423 0.076", "H -1.008 0.929 0.801", "H -2.639 1.341 1.475", "H -0.599 -2.474 0.523", "H -2.025 -2.524 -0.032"], "intermediate 2": ["N 2.405 0.722 -0.853", "Si 1.003 -0.296 -0.717", "N -0.346 -0.160 -1.843", "N 0.682 -1.225 0.745", "N 0.068 1.364 0.307", "Si 0.951 2.178 1.609", "O 1.789 -1.627 -1.522", "O -2.829 -0.939 -0.671", "O -2.304 0.474 1.442", "O -1.374 -3.113 0.302", "H 3.154 0.393 -1.457", "H 2.328 1.733 -0.915", "H -0.180 -0.630 -2.732", "H -0.714 0.769 -2.041", "H 0.352 -0.762 1.588", "H 1.440 -1.855 1.005", "H -0.184 2.056 -0.408", "H 1.954 3.094 1.022", "H 0.010 2.972 2.439", "H 1.606 1.165 2.464", "H 1.304 -2.461 -1.463", "H -1.994 -0.739 -1.167", "H -2.703 -0.373 0.173", "H -0.863 1.018 0.697", "H -2.900 1.224 1.578", "H -0.610 -2.498 0.471", "H -2.046 -2.485 -0.051"], "saddle 3": ["N 1.413 0.992 -0.300", "Si 0.382 -0.315 -0.750", "N -0.864 -0.044 -1.919", "N 0.123 -1.555 0.464", "N -1.159 0.951 0.737", "Si -1.891 2.394 0.078", "O 1.439 -1.152 -1.814", "O 0.496 -3.458 -2.949", "O 0.790 1.775 2.648", "O 1.509 -0.742 2.847", "H 1.318 1.440 0.610", "H 2.394 0.914 -0.558", "H -1.835 0.013 -1.627", "H -0.795 -0.590 -2.776", "H -0.794 -1.607 0.904", "H 0.372 -2.492 0.145", "H -1.855 0.294 1.099", "H -0.868 3.190 -0.635", "H -2.975 2.003 -0.856", "H -2.491 3.261 1.131", "H 0.838 -2.633 -2.525", "H 2.339 -1.292 -1.488", "H -0.108 -3.836 -2.292", "H -0.509 1.190 1.524", "H 0.398 2.157 3.446", "H 1.092 -1.095 2.023", "H 1.242 0.238 2.831"], "the products' complex": ["N -0.329 -2.566 -0.539", "Si -0.779 -1.126 0.360", "N -1.643 -0.206 -0.829", "N -2.001 -1.345 1.604", "N 2.229 0.590 -1.049", "Si 1.817 2.190 -1.558", "O 0.536 -0.517 1.032", "O -2.412 1.322 2.503", "O 1.228 -1.537 -2.690", "O 0.320 1.846 2.052", "H -1.097 -3.118 -0.922", "H 0.308 -3.201 -0.057", "H -2.119 0.640 -0.521", "H -1.180 -0.027 -1.718", "H -2.873 -1.787 1.310", "H -1.682 -1.810 2.454", "H 3.220 0.400 -0.894", "H 0.356 2.234 -1.807", "H 2.143 3.276 -0.589", "H 2.545 2.494 -2.817", "H 1.673 0.201 -0.261", "H -1.482 1.630 2.415", "H -2.354 0.374 2.206", "H 1.629 -0.762 -2.224", "H 0.667 -1.952 -1.982", "H 0.429 0.905 1.663", "H 0.851 1.852 2.861"], "saddle 4": ["N -0.613 0.735 -1.296", "Si 0.298 -0.421 -0.295", "N 1.225 1.071 0.491", "N -0.318 -0.839 1.321", "N 1.791 -1.139 -0.900", "Si 1.985 -2.632 -1.721", "O -0.588 -1.808 -1.005", "O -3.007 -0.109 1.612", "O -2.369 2.275 0.265", "O -0.218 2.627 1.865", "H -0.129 1.593 -1.560", "H -1.033 0.336 -2.134", "H 1.967 0.750 1.119", "H 1.705 1.636 -0.215", "H -0.424 -1.839 1.490", "H 0.142 -0.422 2.128", "H 2.653 -0.626 -0.730", "H 1.306 -2.718 -3.043", "H 3.446 -2.794 -1.991", "H 1.569 -3.834 -0.945", "H -2.054 -0.400 1.526", "H -1.522 -1.837 -0.762", "H -2.980 0.775 1.182", "H -1.859 1.686 -0.359", "H -1.650 2.530 0.906", "H 0.208 3.496 1.841", "H 0.469 1.908 1.210"], "intermediate 3": ["N -0.708 0.858 -1.084", "Si 0.358 0.559 0.256", "N 0.327 2.735 0.443", "N -0.314 0.580 1.888", "N 2.087 0.744 0.044", "Si 3.181 -0.519 -0.357", "O 0.435 -1.143 0.101", "O -2.921 -0.555 1.486", "O -1.936 -1.965 -2.753", "O -1.947 -2.362 -0.200", "H -1.255 1.707 -1.186", "H -1.192 0.067 -1.502", "H 0.944 3.079 1.184", "H 0.624 3.192 -0.424", "H -0.016 -0.206 2.465", "H -0.270 1.427 2.452", "H 2.509 1.666 0.116", "H 2.885 -1.210 -1.641", "H 4.527 0.108 -0.506", "H 3.319 -1.577 0.681", "H -2.083 -0.062 1.671", "H -0.438 -1.620 0.013", "H -2.611 -1.283 0.864", "H -1.002 -1.861 -2.986", "H -1.934 -2.159 -1.747", "H -1.960 -3.292 0.068", "H -0.609 3.092 0.655"], "saddle 5": ["N 1.090 2.906 0.093", "Si 0.407 0.996 -0.200", "N -1.185 1.673 -0.292", "N 1.428 0.932 -1.607", "N -0.282 -0.780 -0.479", "Si -0.716 -1.366 -2.082", "O 1.073 0.638 1.284", "O -2.378 -1.038 0.940", "O -0.855 -2.181 2.893", "O 1.458 -1.889 1.602", "H 2.107 2.921 0.206", "H 0.864 3.555 -0.667", "H -1.987 1.077 -0.101", "H -1.386 2.637 -0.046", "H 1.747 0.038 -1.971", "H 1.260 -0.357 1.456", "H 0.381 -1.429 -0.023", "H 0.488 -1.674 -2.891", "H -1.510 -2.614 -1.940", "H -1.538 -0.350 -2.774", "H 0.700 3.305 0.951", "H -2.901 -1.747 0.538", "H 2.296 -2.106 2.034", "H 2.127 1.645 -1.793", "H 0.051 -2.111 2.464", "H -1.272 -0.902 0.190", "H -1.463 -1.780 2.214"], "intermediate 4": ["N -0.682 0.438 1.916", "Si 0.447 0.356 0.608", "N 2.109 -0.037 0.882", "N 0.906 2.288 0.865", "N 0.001 -1.540 0.324", "Si 0.366 -2.183 -1.298", "O -0.069 0.685 -0.943", "O -2.820 0.179 -1.081", "O 1.094 2.680 -1.923", "O -2.628 -1.763 0.709", "H -1.429 -0.248 1.988", "H -0.963 1.323 2.328", "H 2.496 -0.963 0.730", "H 2.845 0.661 0.936", "H 1.250 2.640 -0.054", "H 0.085 2.854 1.093", "H 0.439 -2.114 1.052", "H -0.756 -1.886 -2.208", "H 0.499 -3.657 -1.167", "H 1.641 -1.644 -1.813", "H -1.074 -1.669 0.484", "H 0.404 1.506 -1.418", "H -1.871 0.436 -1.121", "H 1.607 2.483 1.585", "H 1.851 2.391 -2.451", "H -2.933 -2.628 0.399", "H -2.815 -0.586 -0.422"], "saddle 6": ["N -0.743 0.514 1.884", "Si 0.425 0.366 0.614", "N 2.067 -0.055 0.979", "N 0.928 2.302 0.849", "N -0.052 -1.532 0.374", "Si 0.359 -2.221 -1.217", "O -0.016 0.671 -0.955", "O -2.755 0.233 -1.189", "O 1.229 2.516 -1.994", "O -2.705 -1.678 0.651", "H -1.515 -0.146 1.938", "H -1.020 1.420 2.249", "H 2.439 -0.988 0.837", "H 2.816 0.630 1.000", "H 1.353 2.612 -0.044", "H 0.107 2.897 0.988", "H 0.344 -2.095 1.134", "H -0.718 -1.922 -2.178", "H 0.452 -3.695 -1.047", "H 1.667 -1.726 -1.693", "H -1.135 -1.630 0.494", "H 0.536 1.484 -1.468", "H -1.796 0.457 -1.189", "H 1.573 2.505 1.617", "H 1.988 2.140 -2.461", "H -3.019 -2.542 0.347", "H -2.808 -0.516 -0.516"], "intermediate 5": ["N -0.746 0.435 1.990", "Si 0.350 0.442 0.632", "N 2.028 0.081 0.948", "N 0.794 2.395 1.083", "N -0.021 -1.497 0.323", "Si 0.345 -2.003 -1.342", "O -0.162 0.845 -0.849", "O -2.799 0.277 -1.007", "O 1.555 1.814 -2.505", "O -2.683 -1.763 0.717", "H -1.505 -0.243 1.980", "H -1.081 1.314 2.375", "H 2.433 -0.812 0.682", "H 2.739 0.806 0.906", "H 1.483 2.771 0.425", "H -0.039 2.980 0.985", "H 0.450 -2.091 1.014", "H -0.792 -1.696 -2.228", "H 0.536 -3.479 -1.324", "H 1.599 -1.394 -1.830", "H -1.079 -1.655 0.486", "H 0.885 1.418 -1.839", "H -1.831 0.525 -0.995", "H 1.164 2.552 2.026", "H 2.205 1.112 -2.645", "H -2.998 -2.615 0.381", "H -2.830 -0.515 -0.389"], "saddle 7": ["N -0.855 1.365 -1.413", "Si -0.284 -0.231 -0.517", "N -1.892 -0.893 -0.468", "N 0.712 -0.710 -1.858", "N 0.316 -2.330 0.377", "Si 0.258 -2.267 2.141", "O 0.360 0.431 0.792", "O 1.219 2.915 -2.216", "O 2.104 2.402 0.239", "O -1.238 1.456 2.554", "H -1.445 1.182 -2.231", "H -1.407 1.957 -0.785", "H -2.122 -1.661 0.155", "H -2.672 -0.238 -0.491", "H 1.091 0.032 -2.444", "H -0.624 1.033 1.860", "H 1.268 -2.518 0.051", "H 1.457 -1.570 2.646", "H 0.259 -3.648 2.697", "H -0.993 -1.614 2.580", "H -0.029 1.967 -1.753", "H 1.750 2.463 -2.887", "H -1.673 0.705 2.983", "H 1.401 -1.449 -1.763", "H 1.480 1.662 0.483", "H -0.269 -3.066 -0.029", "H 1.829 2.623 -0.705"]}, "run_times": ["search by a learned potential (OrbMol-v2) plus a model of solvation (27 atoms): 957 s on 32 vCPUs (AMD EPYC).", "convergence of saddles, with the descents to their ends, by B3LYP-D4 in C-PCM water, in PySCF, 9 runs (27 atoms): 377 to 916 s each on 8 vCPUs (AMD EPYC, Intel Xeon).", "relaxation of the lowest candidates by B3LYP-D4 in C-PCM water, in PySCF, 10 runs (27 atoms): 48 to 484 s each on 8 vCPUs (AMD EPYC, Intel Xeon).", "vibrations by B3LYP-D4 in C-PCM water, in PySCF, 15 runs (16 to 27 atoms): 174 to 997 s each on 16 vCPUs (AMD EPYC, Intel Xeon).", "search by a learned potential (OrbMol-v2) plus a model of solvation, 3 runs (11 to 16 atoms): 99 to 298 s each on 16 vCPUs (AMD EPYC).", "relaxation of the lowest candidates by B3LYP-D4 in C-PCM water, in PySCF, 5 runs (3 to 16 atoms): 17 to 183 s each on 4 vCPUs (AMD EPYC, Intel Xeon).", "vibrations by B3LYP-D4 in C-PCM water, in PySCF, 4 runs (3 to 12 atoms): 7 to 191 s each on 4 vCPUs (AMD EPYC).", "search by a learned potential (OrbMol-v2) plus a model of solvation, 2 runs (3 to 7 atoms): 10 to 22 s each on 4 vCPUs (AMD EPYC).", "def2-TZVPD single points in PySCF, in four functionals in SMD water, and in ωB97M-V also in C-PCM and a vacuum, 19 runs (3 to 27 atoms): 18 to 889 s each on 4 vCPUs (AMD EPYC)."]}